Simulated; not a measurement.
{"formula": "Fe3Ge", "space_group": "Pmmn", "property": "electric field gradients and quadrupole couplings", "method": {"name": "r²SCAN", "program": "dft", "known_error": "In our tests on 74 crystals, none a known magnet or with a U, 83 quadrupole couplings lay typically 10% from the measured ones, but small ones can be far off, and in four salts with nearly degenerate d orbitals Fe's Mössbauer splittings were mostly 1.6 to 3 times too large."}, "notes": ["The gradients are for atoms at rest. Vzz is the tensor's principal value of largest size. A coupling is the size of eQVzz/h, for the isotope's tabulated quadrupole moment Q (Stone, IAEA, INDC(NDS)-0833, 2021). A site's number counts its element's sites in the structure's order.", "The gradients are those of the magnetic state, whose order, uneven filling of the orbitals or slight distortion can give a site a gradient or an asymmetry that the structure's symmetry forbids. Where it makes a site's atoms differ, the largest is given. An NQR line leaves out the hyperfine field of that order, which would split it.", "The remaining notes are on the crystal's structure and ground state.", "r²SCAN puts the magnetic metals Cr, Fe and Co too low in energy beside many of their compounds, so one that has been made can seem unstable, most of all where that element is among its competing phases.", "r²SCAN can give a metal moments that are too large, or that the real one lacks, and can choose the wrong order."], "caution": "Some of these results are doubtful; see the notes after them.", "structure": {"origin_choice": 2, "cell": {"a": 4.247, "b": 5.085, "c": 4.569}, "sites": [["Fe", "2a", 0.25, 0.25, 0.1432], ["Fe", "4e", 0.25, 0.5098, 0.651], ["Ge", "2b", 0.25, 0.75, 0.1649]], "relaxed_in": "r²SCAN", "starting_structure": "a guess, made by putting other elements into a known structure and scaling its cell"}, "values": {"sites": {"Fe1": {"Vzz_1e21_V_per_m2": -4.99, "asymmetry": 0.57}, "Fe2": {"Vzz_1e21_V_per_m2": 2.18, "asymmetry": 0.04}, "Ge": {"Vzz_1e21_V_per_m2": 0.17, "asymmetry": 0.9, "Vzz_axis": "along c", "isotope": "73Ge", "quadrupole_coupling_size_MHz": 0.793, "highest_NQR_line_MHz": 0.123}}}, "ground_state": {"method": "r²SCAN", "program": "dft", "energy_above_hull_meV_per_atom": 71, "magnetic_order": "ferromagnetic"}, "notes_on_the_results": {"notes": ["At Ge, a coarser mesh of k-points changes the gradient by 13%.", "By Löwdin's projections, Ge's p orbital along the axis of Vzz holds 1.16 electrons, and the two across it 1.16 each on average. These counts move charge from anions to cations, so they compare only between sites with like neighbours, and to about 0.03 electron. In our tests an imbalance of under 0.2 electron followed the gradient poorly.", "At Fe1 and Fe2, a coarser mesh of k-points may change the gradient by up to a quarter, or by 0.04 × 10²¹ V/m² where it is small.", "Where the asymmetry is near 1, Vzz's sign and axis say little.", "The remaining notes are on the crystal's structure and ground state.", "The search of magnetic orders also led to another form, with space group I4/mmm and 12.08 Å³ per atom, which is 15 meV per atom lower.", "The crystal lies 71 meV per atom above another structure of this formula, one from the Materials Project in space group Pm-3m."]}, "run_times": {"this_property": ["r²SCAN single point with electric field gradients, 2 runs (8 atoms, spin-polarised): 66 s (1,800 k-points) and 2.0 min (4,004 k-points) on 16 vCPUs (AMD EPYC).", "r²SCAN single point (8 atoms, 864 k-points, spin-polarised): 41 s on 16 vCPUs (AMD EPYC).", "Together these used 60 vCPU-minutes."]}}